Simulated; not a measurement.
{"formula": "Ca3Mg4Pd4", "space_group": "Immm", "property": "orbital make-up of the electronic states", "method": {"name": "r²SCAN, with Löwdin's projections of the states", "program": "our DFT code", "known_error": "In our tests on 61 crystals, our DFT code and VASP agreed within 0.05 eV on a centre and 1 point on a share nine times in ten, but another choice of orbitals often changes a share by 10 to 60% of itself, and typically moves a centre by 0.1 eV, or by 0.3 for an early metal's d and 0.7 for a metal's p."}, "notes": ["Our DFT code projects the states on free atoms' orbitals, made orthogonal by Löwdin's method, and our own script averages over energy, so counts and shares are approximate.", "A shell's centre is the mean energy of the middle 80% of its filled states, over all its element's atoms, and its marks are the means around their 10% and 90% points. Its count includes its share of the bonds, so a formally empty shell has one too.", "Energies are from the Fermi level, and states are counted down to −12 eV. A shell may have gaps between its marks, so its centre is a mean and needn't be a level. Weight in a distant band can pull a mark far out, and the centre too.", "Densities of states are of both spins, and are converged to about 5%, except beside narrow peaks and in dips. Those at the Fermi level are averaged over about 0.1 eV, so beside a steep edge they take in its tail.", "The empty d shell of Ca is projected on for the shares, and not for the counts.", "The d shell of Ca is wide enough to take in part of the neighbours' states, so its weight at the Fermi level can be too high."], "caution": "Some of these results are doubtful; see the notes after them.", "structure": {"cell": {"a": 4.225, "b": 7.854, "c": 14.369}, "sites": [["Ca", "2a", 0, 0, 0], ["Ca", "4j", 0.5, 0, 0.383], ["Mg", "8l", 0, 0.3064, 0.327], ["Pd", "4h", 0, 0.1773, 0.5], ["Pd", "4i", 0, 0, 0.2264]], "relaxed_in": "r²SCAN", "starting_structure": "a calculated one from the Alexandria database"}, "values": {"filled_shells": {"Pd 4d": {"electrons_per_atom": 9.7, "centre_eV": -3.02, "lower_mark_eV": -3.7, "upper_mark_eV": -2.2}}, "states_at_the_fermi_level_per_eV_per_atom": 0.4, "mean_states_per_eV_per_atom_in_ranges_from_the_fermi_level": {"−1.5 to 0 eV": 0.33, "−0.3 to 0 eV": 0.36, "0 to 0.3 eV": 0.42, "0 to 1.5 eV": 0.5}, "shares_at_the_fermi_level_percent": {"Ca 3d": 22, "Pd 4d": 9, "the rest": 69}, "states_at_the_fermi_level_per_eV_per_atom_of_its_element": {"Ca 3d": 0.32, "Pd 4d": 0.096}}, "ground_state": {"method": "r²SCAN", "program": "our DFT code", "energy_above_hull_meV_per_atom": 49, "magnetic_order": "none"}, "notes_on_the_results": {"notes": ["Within 1.5 eV of the Fermi level the density of states, per eV and atom and averaged over about 0.1 eV, is highest (0.74) at the upper end of that range. Within 1.5 eV of the Fermi level it is lowest (0.26) at −1.45 eV.", "The rest of the states lies in shells that aren't named, such as most elements' outer s, or in no orbital, as between the atoms. At the Fermi level it is so large that the named shells are a poor description. Most metals' empty p shells aren't projected on, so their neighbours' counts and shares take in part of that weight."]}, "run_times": {"this_property": ["Our DFT code, r²SCAN single point with density of states, 2 runs (11 atoms, 9×9×9 k-mesh, 16×16×16 k-mesh for the density of states): 43 to 62 s each on 16 vCPUs (AMD EPYC).", "Of these, the runs added for the analysis of the shells (methods run: r²SCAN) used 11 vCPU-minutes.", "Of these, the runs added for the analysis of the Fermi level (methods run: r²SCAN) used 17 vCPU-minutes.", "A calculation may also rest on runs that weren't added for it."]}}